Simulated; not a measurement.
{"formula": "RaMnI4", "space_group": "I4_1/amd", "property": "Bader charges", "method": {"name": "r²SCAN+U+rVV10 (U = 1.7 eV on Mn), with Bader's analysis of the density", "program": "our DFT code", "known_error": "In our tests on over 100 crystals, our DFT code's and VASP's mean charges of an element differed by 0.01 e in the median, and by about 0.3 e at most, in perchlorates, where our DFT code's match a calculation with all the electrons."}, "notes": ["A Bader charge is not an oxidation state: in a salt it's usually smaller, and in an alloy it also counts how the atoms share the space.", "Our own script averages the atoms' charges, and gives any maximum of the density on a bond between two like atoms of a non-metal or metalloid to those atoms.", "The values leave out spin–orbit coupling.", "The remaining notes are on the crystal's structure and ground state.", "Nearly all the compounds of Ra from which the hull is built are copies of like elements' compounds, so a missing competing phase is likelier than usual.", "In our tests on five chlorides and bromides, the gap in r²SCAN with a U was up to 1.5 eV too narrow.", "With spin–orbit coupling a gap in r²SCAN+U+rVV10 is usually too narrow, so it needn't be nearer the real one than the gap without.", "r²SCAN+U+rVV10 can choose the wrong magnetic order, or give one to a crystal that really has none."], "structure": {"origin_choice": 2, "cell": {"a": 11.156, "c": 9.55}, "sites": [["Ra", "4a", 0, 0.75, 0.125], ["Mn", "4b", 0, 0.25, 0.375], ["I", "16h", 0, 0.0641, 0.194]], "relaxed_in": "r²SCAN+U+rVV10 (U = 1.7 eV on Mn)", "starting_structure": "a guess, made by putting other elements into another crystal's structure, with its cell estimated from like compounds, by learned potentials and a fit to DFT's volumes"}, "values": {"mean_charges_e": {"Ra": 1.56, "Mn": 1.18, "I": -0.69}, "mean_basin_volumes_Å3": {"Ra": 33.1, "Mn": 16.3, "I": 55.5}}, "ground_state": {"method": "r²SCAN+U+rVV10", "program": "our DFT code", "energy_above_hull_meV_per_atom": 89, "magnetic_order": "antiferromagnetic"}, "notes_on_the_results": {"notes": ["The basins leave out 9% of the cell, where the density is under 0.001 electrons per bohr³."]}, "run_times": {"this_property": ["Our DFT code, r²SCAN+U+rVV10 single point with Bader charges (12 atoms, 4×4×4 k-mesh, spin-polarised): 71 s on 16 vCPUs (AMD EPYC)."]}}